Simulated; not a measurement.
{"formula": "Ni5Ir3", "space_group": "Cmmm", "property": "Mössbauer parameters", "of": {"nucleus": "193Ir"}, "method": {"name": "r²SCAN", "program": "dft", "known_error": "These runs use the DFT code's usual PAW data, as the ground state did."}, "notes": ["The hyperfine field rests on the calculated magnetic order, leaves out its orbital and dipolar parts, which can be as large, and isn't given as a value. It has hardly been tested at this nucleus, and may be several times off.", "Spin–orbit coupling is left out, which can move the gradients at and beside Ir. In our tests it moved some heavy elements' by next to nothing, and Bi's in Bi₂Se₃ by over half.", "The gradients are those of the magnetic state, whose order, uneven filling of the orbitals or slight distortion can give a site a gradient or an asymmetry that the structure's symmetry forbids.", "The remaining notes are on the crystal's structure and ground state.", "r²SCAN can give a metal moments that are too large, or that the real one lacks, and can choose the wrong order."], "values": {"sites": {"Ir1": {"isomer_shift_mm_per_s": 0.88, "quadrupole_splitting_mm_per_s": 0.92, "Vzz_1e21_V_per_m2": 5.46, "asymmetry": 0.76, "Vzz_axis": "along a", "contact_hyperfine_field_T": null}, "Ir2": {"isomer_shift_mm_per_s": 0.73, "quadrupole_splitting_mm_per_s": 0.35, "Vzz_1e21_V_per_m2": 2.21, "asymmetry": 0.38, "Vzz_axis": "along a", "contact_hyperfine_field_T": null}}, "mean_isomer_shift_mm_per_s": 0.78}, "structure": {"cell": {"a": 7.12, "b": 7.333, "c": 3.677}, "sites": [["Ni", "2a", 0, 0, 0], ["Ni", "4e", 0.25, 0.25, 0], ["Ni", "4h", 0.2461, 0, 0.5], ["Ir", "2b", 0.5, 0, 0], ["Ir", "4j", 0, 0.2466, 0.5]], "relaxed_in": "r²SCAN", "starting_structure": "a calculated one from the Alexandria database"}, "ground_state": {"method": "r²SCAN", "program": "dft", "energy_above_hull_meV_per_atom": 67, "magnetic_order": "ferromagnetic"}, "notes_on_the_results": {"notes": ["The parameters are for atoms at rest. Velocities are for the γ ray of 73 keV. The splitting has the sign of eQVzz, for the ground level's tabulated quadrupole moment Q of +751 mb (Stone, IAEA, INDC(NDS)-0833, 2021). A site's number counts its element's sites in the structure's order.", "At Ir1 the calculation gives a contact hyperfine field of −26.1 T, counted as positive along the crystal's net spin moment.", "At Ir2 the calculation gives a contact hyperfine field of −28.2 T, counted as positive along the crystal's net spin moment.", "By Löwdin's projections in the DFT code, Ir1's d orbitals hold 7.93 electrons, and dxy + dx²−y² − (dxz + dyz)/2 − dz² is −0.12, with z along the axis of Vzz; Ir2's d orbitals hold 8.04 electrons, and dxy + dx²−y² − (dxz + dyz)/2 − dz² is −0.06, with z along the axis of Vzz. These counts move charge from anions to cations, so they compare only between sites with like neighbours, and to about 0.03 electron. A positive imbalance makes Vzz more positive, but uneven p orbitals, which aren't counted, often outweigh it.", "The isomer shift is against Ir metal, from the density at the nucleus by a straight line that is fitted to the measured shifts of 7 sites. So few sites make the known error itself unsure, and five of them are complex ions, which we calculated in salts of our own choice."]}, "run_times": {"this_property": ["r²SCAN single point with electric field gradients (8 atoms, 4,096 k-points, spin-polarised): 3.7 min on 16 vCPUs (Intel Xeon).", "r²SCAN single point with electric field gradients on a coarser k-mesh as a check (8 atoms, 1,944 k-points, spin-polarised): 80 s on 16 vCPUs (Intel Xeon).", "r²SCAN single point (8 atoms, 900 k-points, spin-polarised): 49 s on 16 vCPUs (AMD EPYC).", "Together these used 93 vCPU-minutes."]}}